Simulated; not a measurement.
{"formula": "AgAlGeS4", "space_group": "I-4", "property": "elastic stiffness", "method": {"name": "r²SCAN, from the stresses under strains of about 1% with the atoms relaxed, at 0 K", "program": "dft", "known_error": "In our tests of r²SCAN on semiconductors and insulators without moments, the bulk modulus was typically 6% from the measured one (167 crystals), and the shear modulus 4%, mostly too high (57)."}, "notes": ["The constants are the independent ones, in Voigt's notation, with x along a and y in the plane of a and b.", "The first three moduli are a polycrystal's, as Hill's means of Reuss's and Voigt's bounds, and they give the sound speeds and the Debye temperature. The hydrostatic bulk modulus is a single crystal's, in the limit of zero pressure. The minimum conductivity is Cahill's estimate of what vibrations alone would carry in the same solid fully disordered, at high temperature, and isn't the crystal's.", "An elastically stable crystal can still have unstable vibrations.", "The remaining notes are on the crystal's structure and ground state.", "r²SCAN puts Cu's and Ag's filled d levels too high, so such a compound's gap is typically 0.6 to 1.1 eV too narrow, and can close."], "structure": {"cell": {"a": 5.74, "c": 9.655}, "sites": [["Ag", "2a", 0, 0, 0], ["Al", "2b", 0, 0, 0.5], ["Ge", "2c", 0, 0.5, 0.25], ["S", "8g", 0.2149, 0.2435, 0.3668]], "relaxed_in": "r²SCAN", "starting_structure": "a calculated one from the Alexandria database"}, "values": {"bulk_modulus_GPa": 40.5, "shear_modulus_GPa": 18.4, "young_modulus_GPa": 47.9, "poisson_ratio": 0.3, "elastically_stable": true, "elastic_constants_GPa": {"C11": 59.3, "C12": 21.8, "C13": 37.1, "C33": 57.2, "C44": 26.6, "C66": 22.1, "C16": -1.4}, "density_g_per_cm3": 3.5, "hydrostatic_bulk_modulus_GPa": 40.1, "bulk_modulus_bounds_GPa": [40.1, 40.9], "shear_modulus_bounds_GPa": [16.4, 20.4], "universal_anisotropy_index": 1.2, "bulk_over_shear_modulus": 2.2, "young_moduli_along_x_y_z_GPa": [35.0, 35.0, 23.3], "linear_compressibilities_along_x_y_z_per_TPa": [10.7, 10.7, 3.66], "longitudinal_sound_speed_km_per_s": 4.31, "transverse_sound_speed_km_per_s": 2.29, "mean_sound_speed_km_per_s": 2.56, "debye_temperature_K": 269, "minimum_lattice_thermal_conductivity_W_per_m_K": 0.62}, "ground_state": {"method": "r²SCAN", "program": "dft", "energy_above_hull_meV_per_atom": 8, "magnetic_order": "none"}, "run_times": {"this_property": ["r²SCAN relaxation in a fixed cell for the elastic constants, 3 runs (7 atoms, 5×5×5 k-mesh): from 5 s (1 step) to 18 s (5 steps) on 4 vCPUs (AMD EPYC), summing to 40 s.", "r²SCAN relaxation in a fixed cell for the elastic constants, 2 runs (7 atoms, 5×5×5 k-mesh): 12 s (5 steps) and 13 s (6 steps) on 16 vCPUs (AMD EPYC).", "Together these used 9.3 vCPU-minutes."]}}